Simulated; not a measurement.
{"formula": "BaIr2GaGe", "space_group": "P4/nmm", "property": "relaxed structure and formation energy", "method": {"name": "r²SCAN", "program": "our DFT code", "known_error": "On alloys and other crystals with few anions or none in our tests, it missed measured formation enthalpies by 0.05 eV per atom and volumes by 1.5% on average. Its competing phases and elements may have used any of our builds. Put on one zero, their energies agreed within 0.13 meV per atom in nine of ten, but about one magnetic run in fifty ended in another state."}, "notes": ["A learned potential took the relaxation's first steps, and DFT finished it. No distortion of lower symmetry was looked for, except any that an order of spins or orbitals brings, so the crystal may be unstable against one.", "The values with spin–orbit coupling rest on a further run, with no atom moved. All the others leave it out. In our tests on six compounds, our DFT code and VASP differed by 0.01 eV per atom on average in the coupling's effect on the formation energy.", "The hull is built from a list of measured and predicted phases of these elements, in the same method. Most of those were relaxed by a learned potential and then loosely by DFT, which in a few left the potential's cell as it was.", "In our tests the cohesive energies of 22 transition metals missed by 0.4 eV per atom on average, and a compound carries its elements' errors in proportion.", "The states at the Fermi level are averaged over about 0.1 eV.", "A label such as Ir1 counts that element's sites, in the structure's order.", "The formation energy is relative to bcc Ba, fcc Ir, α-Ga and diamond Ge.", "Our list of phases has no other structure of this formula, so none was compared."], "values": {"formation_energy_eV_per_atom": -0.587, "energy_above_hull_meV_per_atom": 88, "cohesive_energy_eV_per_atom": 5.19, "band_gap_eV": 0.0, "states_at_fermi_level_per_eV_per_atom": 0.35, "unenhanced_sommerfeld_coefficient_mJ_per_K2_per_mol_of_atoms": 0.83, "density_g_per_cm3": 11.1, "volume_Å3_per_atom": 19.88, "magnetic_order": "none", "formation_energy_with_spin_orbit_eV_per_atom": -0.564, "band_gap_with_spin_orbit_eV": 0.0, "states_at_fermi_level_with_spin_orbit_per_eV_per_atom": 0.37, "dimensions_of_bonding": 3, "is_polar": false, "nearest_neighbours_Å": {"Ir–Ge": 2.5, "Ir–Ga": 2.56, "Ba–Ir": 3.3}, "neighbours": {"Ba": "8 Ir (4 at 3.30 and 4 at 3.46 Å), 4 Ge at 3.36 Å and 4 Ga at 3.43 Å [1 more Ge at 3.99 Å]", "Ir1": "4 Ge at 2.50 Å, 4 Ir at 3.04 Å and 4 Ba at 3.46 Å", "Ir2": "4 Ga at 2.56 Å, 1 Ge at 2.70 Å and 4 Ba at 3.30 Å", "Ga": "4 Ir at 2.56 Å, 4 Ga at 3.04 Å and 4 Ba at 3.43 Å [distorted cuboctahedron]", "Ge": "5 Ir (4 at 2.50 and 1 at 2.70 Å) and 4 Ba at 3.36 Å [1 more Ba at 3.99 Å]"}, "shortest_distances_of_other_pairs_Å": {"Ge–Ge": 3.98}, "lowest_mixture_of_other_formulas": [{"formula": "BaIr2Ga2", "space_group": "Fddd", "share_of_atoms": 0.5, "formation_energy_eV_per_atom": -0.648, "structure_is_from": "OQMD"}, {"formula": "BaIr2Ge2", "space_group": "P2_1/c", "share_of_atoms": 0.5, "formation_energy_eV_per_atom": -0.701, "structure_is_by_analogy": true}], "energy_above_that_mixture_meV_per_atom": 88}, "structure": {"origin_choice": 2, "cell": {"a": 4.299, "c": 10.755}, "sites": [["Ba", "2c", 0.25, 0.25, 0.2515], ["Ir", "2a", 0.75, 0.25, 0], ["Ir", "2c", 0.25, 0.25, 0.6295], ["Ga", "2b", 0.75, 0.25, 0.5], ["Ge", "2c", 0.25, 0.25, 0.8808]], "relaxed_in": "r²SCAN", "before_relaxation": {"source": "a guess, made by putting other elements into a known structure and scaling its cell", "space_group": "P4/nmm", "origin_choice": 2, "cell": {"a": 4.318, "c": 10.757}, "sites": [["Ba", "2c", 0.25, 0.25, 0.2482], ["Ir", "2a", 0.75, 0.25, 0], ["Ir", "2c", 0.25, 0.25, 0.637], ["Ga", "2b", 0.75, 0.25, 0.5], ["Ge", "2c", 0.25, 0.25, 0.872]]}}, "notes_on_the_results": {"notes": ["No lower state came from starting with parallel or opposed spins."]}, "run_times": {"relaxation_and_ground_state": ["The learned potential PET-MAD, first guess at the structure, which DFT may not use (10 atoms): 27 s on 4 vCPUs (AMD EPYC).", "Our DFT code, r²SCAN single point, 8 runs (10 atoms): from 7 s (192 k-points, light settings) to 43 s (192 k-points, spin-polarised, light settings) on 4 vCPUs, summing to 3.0 min.", "Our DFT code, r²SCAN single point, 4 runs (20 atoms, spin-polarised, light settings): from 9 s to 15 s (both of those: 98 k-points) on 16 vCPUs, summing to 47 s.", "Our DFT code, r²SCAN relaxation (10 atoms, 196 k-points, 6 steps): 19 s on 16 vCPUs (Intel Xeon).", "Our DFT code, r²SCAN single point with band energies (10 atoms, 256 k-points, bands at 130 k-points): 8 s on 16 vCPUs (AMD EPYC).", "Our DFT code, r²SCAN single point with density of states (10 atoms, 147 k-points, 1,176-point k-mesh for the density of states): 7 s on 16 vCPUs (AMD EPYC).", "Our DFT code, r²SCAN+SOC single point with density of states (10 atoms, 147 k-points, 1,176-point k-mesh for the density of states): 34 s on 16 vCPUs (Intel Xeon).", "Together these used 44 vCPU-minutes."]}}